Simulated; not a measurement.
{"formula": "La3TaO7", "space_group": "Cmmm", "property": "refractive index and optical absorption", "method": {"name": "r²SCAN by independent particles, moved to HSE06's gap, without excitons, local fields, phonons or spin–orbit coupling", "program": "dft", "known_error": "In our tests on 54 crystals with direct gaps over 1.2 eV, it missed the refractive index measured below the gap by 3% on average, while Abbe numbers were about a quarter too high, and absorption near the edge was often only half the measured."}, "notes": ["r²SCAN misplaces the f levels of La, so the transitions from or to them are unreliable.", "The onsets share the error of HSE06's gap. In our tests on 35 oxides of early transition metals to which it gave over 4 eV, HSE06's gap was always wider than the measured one, mostly an edge of absorption, by 1.0 eV on average.", "Coordinates of k are in the reciprocal axes of the conventional cell.", "The remaining notes are on the crystal's structure and ground state.", "In a wide-gap oxide of Ti, V, Nb, Ta, Mo or W, the gap in r²SCAN is typically 0 to 15% below the measured edge of absorption, by our tests.", "With spin–orbit coupling a gap in r²SCAN is usually too narrow, so it needn't be nearer the real one than the gap without."], "caution": "Some of these results are doubtful; see the notes after them.", "values": {"refractive_index_at_long_wavelengths": 2.03, "electronic_permittivity": 4.12, "refractive_index_at_589_nm": 2.07, "refractive_index_at_589_nm_by_polarisation": {"along a": 2.06, "along b": 2.07, "along c": 2.09}, "birefringence_at_long_wavelengths": 0.028, "birefringence_at_589_nm": 0.03, "abbe_number": 36, "onset_of_direct_absorption_at_1_per_μm_eV": 5.4, "onset_above_band_gap_eV": 0.29, "onset_of_direct_absorption_at_10_per_μm_eV": 5.64, "direct_absorption_at_589_nm_per_μm": 0, "efficiency_of_an_ideal_solar_cell_0.5_μm_thick_by_direct_absorption_percent": 0.0}, "structure": {"cell": {"a": 7.689, "b": 11.12, "c": 3.957}, "sites": [["La", "2a", 0, 0, 0], ["La", "4f", 0.25, 0.25, 0.5], ["Ta", "2b", 0.5, 0, 0], ["O", "2c", 0.5, 0, 0.5], ["O", "4j", 0, 0.1301, 0.5], ["O", "8p", 0.1905, 0.377, 0]], "relaxed_in": "r²SCAN", "starting_structure": "a calculated one from the Alexandria database"}, "ground_state": {"method": "r²SCAN", "program": "dft", "energy_above_hull_meV_per_atom": 25, "magnetic_order": "none"}, "notes_on_the_results": {"notes": ["Every transition is moved up by 1.04 eV, which makes the least direct gap 5.30 eV, as in HSE06. The band gap in HSE06 is 5.11 eV, and without phonons nothing is absorbed between the two.", "The transition across r²SCAN's least direct gap, at a point near k = (0.33, 0, 0), is weak: its Kane energy 2|p|²/m is 0.17 eV, as a mean over polarisations (0.00 along a, 0.00 along b and 0.52 along c). The first transition at that point whose mean Kane energy is 1 eV or more lies 0.71 eV higher.", "Some polarisation reaches 1 per μm at 5.33 eV, and at 5.51 eV all of them do, a spread of 0.19 eV. By axis, it is first reached at 5.51 eV along a, 5.51 eV along b and 5.33 eV along c.", "Up to 12 eV, the mean ε₂, smoothed, has peaks of 5.0 at 6.6 eV and 5.6 at 10.7 eV.", "Spin–orbit coupling, which is left out, narrows the least direct gap by 0.07 eV, and may move the onsets by as much.", "The remaining notes are on the crystal's structure and ground state.", "The crystal lies 25 meV per atom above another structure of this formula, one from the Materials Project in space group Cmcm."]}, "run_times": {"this_property": ["HSE06 single point with band energies (11 atoms, 45 k-points, bands at 8 k-points): 16 s on 16 vCPUs (AMD EPYC).", "r²SCAN single point with independent-particle optics, 2 runs (11 atoms, 96 k-points): 13 s (1 k-point for the optics, 62 empty bands) and 4.0 min (77 empty bands) on 4 vCPUs (AMD EPYC).", "Together these used 21 vCPU-minutes."]}}